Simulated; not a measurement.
{"conductor": "NiSi2 (fluorite)", "boundary": "Σ29 (423)[11-2] symmetric tilt boundary", "disorientation_deg": 46.4, "series": ["The resistance of grain boundaries in NiSi2 (fluorite): symmetric tilt about [11-2]", "The resistance of the Σ29 (423)[11-2] symmetric tilt boundary in cubic conductors"], "method": "Landauer transmission at zero bias between two semi-infinite perfect crystals, from plane-wave PAW DFT in our DFT code, in r²SCAN, PBEsol and LAK (the meta-GGA of Lebeda, Aschebrock and Kümmel), all on one structure. The junction's potential comes from a slab of 294 atoms, with about 15 Å or more of each crystal, k-points that span 57 Å or more, Fermi–Dirac occupations at 300 K and no search for lower electronic states. Each crystal's potential comes from a bulk run of its own. The plane waves fade out smoothly around 480 eV in r²SCAN, 360 eV in PBEsol and 570 eV in LAK. The conductance per area, G, is averaged over the electrons' energies at 300 K, with the atoms at rest, and is summed over 566 inequivalent k-points in r²SCAN, which the program refined. With G₁ and G₂ the perfect crystals' ballistic conductances, the specific resistance is 1/G − (1/G₁ + 1/G₂)/2, a formula that takes the arriving electrons' directions to be randomised. 1 fΩ m² is 10⁻¹⁵ Ω m². In r²SCAN, PBEsol and LAK we left out the program's second self-consistent run, at 300 K and on refined k-points.", "structure_found_by": "The clean boundary is flat, ordered and at 0 K. 7,150 trials on interatomic potentials, ranked by the learned potential PET-MAD, proposed its forms, at the crystal's own composition. r²SCAN relaxed the best in a periodic bicrystal, whose boundaries are about 13 Å apart, and this is the lowest that ended soundly, or the simplest that ties with it. It was then set between two perfect crystals at r²SCAN's lattice, which were held at the offset of that bicrystal's grains, and r²SCAN relaxed the 19 Å between them again, in a slab with about 7 Å or more of each.", "tests": "On 15 ordered grain boundaries in 11 conductors, 25 Å of each crystal in the slab changed the resistance by at most 0.5%. Relaxing a region about 10 Å thicker around each of those boundaries changed its resistance by at most 2%. As a second code, SIESTA with TBtrans repeated 200 of our smaller ordered boundaries in PBEsol, on the same structures and by the same formula. Of those, 95 had a guest, and 183 were drawn at random. It gave no result on 2 more. Our DFT code's whole resistance differed from SIESTA's by a median 1.3%, and by at most 20%.", "lab_check": "We found no usable measurement of the resistance of a boundary or fault in such a compound. On elemental metals' clean boundaries this method missed its lab check, as in earlier studies, since real polycrystals resisted up to several times as much.", "results": {"r²SCAN": {"specific_resistance_fOhm_m2": 3.28, "conductance_per_fOhm_m2": 0.1977, "perfect_crystal's_ballistic_conductance_per_fOhm_m2": 0.563, "percent_of_channels_reflected": 64.9, "program's_estimate_of_the_k_sum's_error_in_the_conductance_percent": 0.8}, "PBEsol": {"specific_resistance_fOhm_m2": 2.83, "conductance_per_fOhm_m2": 0.223, "perfect_crystal's_ballistic_conductance_per_fOhm_m2": 0.603, "percent_of_channels_reflected": 63.0, "program's_estimate_of_the_k_sum's_error_in_the_conductance_percent": 0.8}, "LAK": {"specific_resistance_fOhm_m2": 3.6, "conductance_per_fOhm_m2": 0.1835, "perfect_crystal's_ballistic_conductance_per_fOhm_m2": 0.542, "percent_of_channels_reflected": 66.1, "program's_estimate_of_the_k_sum's_error_in_the_conductance_percent": 0.8}}, "range_across_methods_as_percent_of_their_mean": 24.0, "resistivity_that_one_such_boundary_across_a_line_every_10_nm_would_add_uOhm_cm": {"r²SCAN": 32.8, "PBEsol": 28.3, "LAK": 36.0}, "copper_calculated_likewise": {"boundary": "Σ5 (210)[001] symmetric tilt boundary", "specific_resistance_fOhm_m2": {"r²SCAN": 0.142, "PBEsol": 0.14, "LAK": 0.146}, "this_boundary's_over_that": {"r²SCAN": 23, "PBEsol": 20, "LAK": 25}}, "the_boundary": {"about": "In r²SCAN, for the clean boundary in the periodic bicrystal. A bond joins unlike atoms within 2.92 Å. An atom is disturbed if its neighbours lie, as a root mean square, over a tenth of the shortest bond from their places in either grain.", "lattice_constants_A": [5.386, 5.386, 5.386], "energy_J_m2": 1.02, "excess_volume_A3_per_A2": 0.4, "repeat's_area_A2": 78.1, "the_boundary's_plane_is": "no mirror or glide plane", "disturbed_atoms_per_nm2": 53.8, "net_bonds_missing_per_nm2": 11.5, "shortest_distances_A": {"bicrystal": {"Ni–Ni": 2.74, "Ni–Si": 2.2, "Si–Si": 2.31}, "bulk": {"Ni–Ni": 3.81, "Ni–Si": 2.33, "Si–Si": 2.69}}}, "its_electrons": {"method": "r²SCAN", "percent_reflected_at_0.15_eV_below_the_Fermi_level_at_it_and_0.15_eV_above": [64, 65, 65], "least_and_most_Bader_charge_e": {"between_the_crystals": {"Ni": [-1.06, -0.67], "Si": [0.25, 0.59]}, "in_the_lower_crystal": {"Si": 0.5, "Ni": -0.99}}}, "structure": {"repeat_in_the_plane_A": [[6.5966, 0.0, 0.0], [2.1989, 11.8412, 0.0]], "lower_crystal": {"fills_the_heights_below_A": 3.779, "vectors_A": [[6.5966, 0.0, 0.0], [2.1989, 11.8412, 0.0], [-3.2983, -1.8374, 0.5001]], "atoms_A": [["Ni", 3.043, 10.831, 4.404], ["Si", 3.043, 11.443, 6.655], ["Si", 3.043, 12.668, 11.155]]}, "atoms_between_A": [["Ni", 4.137, 0.832, 3.916], ["Si", 3.037, 2.876, 4.158], ["Si", 4.143, 8.79, 4.155], ["Ni", 3.038, 10.829, 4.408], ["Si", 6.338, 1.03, 4.649], ["Si", 7.443, 6.956, 4.648], ["Ni", 6.347, 8.998, 4.909], ["Si", 5.235, 11.033, 5.157], ["Si", 4.137, 5.119, 5.151], ["Ni", 3.042, 7.158, 5.41], ["Si", 1.944, 9.198, 5.676], ["Si", 0.829, 3.28, 5.649], ["Ni", 6.339, 5.333, 5.894], ["Si", 5.239, 7.371, 6.164], ["Si", 4.116, 1.446, 6.165], ["Ni", 3.018, 3.499, 6.407], ["Si", 1.926, 5.546, 6.673], ["Si", 3.025, 11.444, 6.659], ["Ni", 6.321, 1.647, 6.885], ["Si", 5.232, 3.69, 7.122], ["Si", 6.34, 9.614, 7.162], ["Ni", 5.216, 11.638, 7.404], ["Si", 1.922, 1.84, 7.644], ["Si", 3.036, 7.777, 7.666], ["Ni", 1.947, 9.813, 7.925], ["Si", 5.223, 0.002, 8.133], ["Si", 6.337, 5.947, 8.149], ["Ni", 5.235, 7.997, 8.403], ["Si", 3.001, 4.123, 8.663], ["Si", 4.129, 10.043, 8.73], ["Ni", 1.911, 6.179, 8.935], ["Si", 6.317, 2.256, 9.147], ["Si", 7.415, 8.22, 9.203], ["Ni", 5.224, 4.314, 9.322], ["Si", 4.138, 6.337, 9.615], ["Si", 2.996, 0.416, 9.691], ["Ni", 1.907, 2.469, 9.84], ["Si", 0.811, 4.489, 10.177], ["Si", 8.514, 10.423, 10.209], ["Ni", 5.219, 0.592, 10.313], ["Si", 4.112, 2.668, 10.528], ["Si", 5.225, 8.626, 10.671], ["Ni", 4.126, 10.673, 10.993], ["Si", 1.88, 6.728, 11.215], ["Si", 0.817, 0.893, 11.274], ["Ni", 7.383, 8.796, 11.462], ["Si", 5.233, 4.913, 11.615], ["Ni", 4.108, 6.953, 11.798], ["Si", 6.29, 10.868, 11.895], ["Si", 3.007, 8.937, 12.048], ["Ni", 7.383, 5.03, 12.423], ["Si", 5.149, 1.252, 12.459], ["Si", 1.771, 2.888, 12.562], ["Si", 6.34, 7.106, 12.678], ["Ni", 4.11, 3.252, 12.677], ["Si", 3.045, 5.251, 12.924], ["Si", 0.312, 0.189, 13.706], ["Si", 7.745, 9.558, 13.821], ["Ni", 3.491, 9.991, 13.923], ["Si", 4.534, 7.952, 14.01], ["Ni", 6.8, 11.689, 14.238], ["Si", 3.5, 1.907, 14.304], ["Si", 6.832, 3.953, 14.467], ["Ni", 1.313, 1.86, 14.903], ["Si", 4.645, 11.578, 15.067], ["Si", 3.5, 5.687, 15.15], ["Ni", 4.642, 3.615, 15.341], ["Si", 6.924, 7.691, 15.383], ["Si", 5.74, 1.581, 15.583], ["Ni", 1.316, 5.571, 15.9], ["Si", 3.492, 9.415, 16.098], ["Si", 2.389, 3.523, 16.073], ["Ni", 4.651, 7.356, 16.235], ["Si", 5.742, 5.302, 16.488], ["Si", 6.875, 11.182, 16.515], ["Ni", 7.954, 9.195, 16.974], ["Si", 2.427, 7.186, 17.051], ["Si", 1.344, 1.222, 17.091], ["Ni", 4.654, 11.04, 17.346], ["Si", 5.743, 8.973, 17.496], ["Si", 4.655, 3.07, 17.562], ["Ni", 5.745, 1.024, 17.842], ["Si", 1.338, 4.92, 18.072], ["Si", 2.457, 10.831, 18.089], ["Ni", 2.452, 2.865, 18.322], ["Si", 4.648, 6.75, 18.497], ["Si", 3.556, 0.813, 18.558], ["Ni", 5.737, 4.709, 18.806], ["Si", 6.844, 2.667, 19.054], ["Si", 7.947, 8.567, 19.118], ["Ni", 2.473, 6.528, 19.324], ["Si", 4.645, 10.415, 19.567], ["Si", 3.553, 4.493, 19.564], ["Ni", 5.722, 8.367, 19.797], ["Si", 6.847, 6.335, 20.041], ["Si", 5.747, 0.404, 20.072], ["Ni", 2.455, 10.216, 20.353], ["Si", 3.544, 8.168, 20.567], ["Si", 2.453, 2.243, 20.56], ["Ni", 3.549, 0.206, 20.822], ["Si", 6.839, 9.997, 21.055], ["Si", 5.744, 4.086, 21.053], ["Ni", 6.848, 2.048, 21.303], ["Si", 1.355, 0.005, 21.572], ["Si", 2.461, 5.911, 21.562], ["Ni", 3.554, 3.869, 21.816], ["Si", 4.654, 1.833, 22.067], ["Si", 5.741, 7.753, 22.052], ["Ni", 6.852, 5.717, 22.295], ["Si", 1.354, 3.672, 22.561], ["Si", 2.455, 9.586, 22.578], ["Ni", 3.551, 7.544, 22.815], ["Si", 4.655, 5.505, 23.063], ["Si", 5.751, 11.425, 23.063]], "upper_crystal": {"fills_the_heights_above_A": 23.185, "vectors_A": [[-6.5966, 0.0, 0.0], [-2.1989, -11.8412, 0.0], [3.2983, 1.8374, 0.5001]], "atoms_A": [["Ni", 5.752, 1.01, 17.809], ["Si", 5.752, 0.398, 20.06], ["Si", 5.752, -0.827, 24.561]]}}, "run_times": ["r²SCAN relaxation between two leads, in our DFT code (198 atoms): 528 s on 32 vCPUs (Intel Xeon).", "r²SCAN transmission in our DFT code (294 atoms): 470 s on one H100.", "PBEsol transmission in our DFT code (294 atoms): 473 s on one H100.", "LAK transmission in our DFT code (294 atoms): 545 s on one H100."]}